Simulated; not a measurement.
{"material": "I4₁/amd Sn(110) on Fm-3m Fe₃Al(100)", "family": "joints between two conductors", "design": {"substrate": "Fe3Al", "film": "Sn", "fit": 1}, "method": "One abrupt interface between two stoichiometric slabs in vacuum, at 0 K, with the film strained to the substrate. Indices are on the axes of each space group's standard setting. Each crystal was relaxed beforehand in r²SCAN+rVV10 in VASP. The learned potential PET-MAD ranked its faces and endings, and with D3 chose the arrangement, and but for magnetic metals and some other magnets set the film's thinning and inner displacements and each slab's far face, which DFT holds as they are. r²SCAN+rVV10 in our DFT code (PAW, 480 eV, dipole correction) relaxed up to 6 Å on each side of the interface, and the same atoms of each slab alone, for up to three pairs of endings. The values are those of the pair with the highest work of separation less the cost of its two cuts, which is the potential's less what the bare slabs gain in DFT.", "check_against_measurements": {"summary": "The works were compared with published values for 30 pairs. The 6 pairs of solid elements, whose values rest on estimated surface energies, were 0.27 J/m² off (root mean square), but the 24 of a metal on a carbide, nitride or boride, mostly measured as liquid drops and then raised by 28% (the median by which the solid metals' calculated surface energies exceed their liquids' measured surface tensions), were 1.3 J/m² too high on average, and their differences hardly beat predicting none (1.15 against 1.26 J/m²). The work functions of 41 faces, nearly all of elements, were 0.31 eV off, and 0.11 eV too low on average. Works between other compounds, and the distance, are unchecked. About a fifth of the library was added after this comparison: most of its magnets, ordered alloys and semimetals, every crystal of over 24 atoms, and those with Pr, Nd or a noble gas.", "properties": {"work of separation": {"bar": "missed, with an error in a change of 1.18 J/m², against a bar of 0.45 and 1.44 for predicting no change", "least_change_taken_as_resolved": "1.45 J/m²"}, "contact potential": {"bar": "missed, with an error in a change of 0.41 eV, against a bar of 0.30 and 0.82 for predicting no change", "least_change_taken_as_resolved": "0.45 eV"}}}, "warnings": ["r²SCAN often makes a magnetic metal's moments too large, as it may Fe₃Al's.", "Nothing tests how far the two crystals would react in time, or whether this interface could be grown. Other faces, endings or oxygen contents can give very different values."], "caution": "Some of these results are doubtful; see the notes after them.", "substrate": {"formula": "Fe3Al", "space_group": "Fm-3m", "lattice_lengths_A": [5.755, 5.755, 5.755], "face": "(100)", "cells_in_the_ending": 1, "outer_planes_before_relaxing": "Fe₂, FeAl at 1.4 Å, Fe₂ at 2.9 Å", "on_the_relaxed_bare_face": "each element's outermost atom lies at a depth of 0.0 Å for Fe and 1.5 Å for Al", "bare_work_function_eV": 4.08}, "film": {"formula": "Sn", "space_group": "I4_1/amd", "lattice_lengths_A": [5.836, 5.836, 3.185], "face": "(110)", "cells_in_the_ending": 1, "outer_planes_before_relaxing": "Sn, Sn at 2.1 Å", "note": "The lattice lengths are the unstrained crystal's, and the bare levels the strained film's.", "bare_work_function_eV": 4.59}, "fit": "5 cells of Sn(110) on 4 of Fe₃Al(100), with [1-10] along [011], in 66.2 Å² and 94 atoms; the film is strained by +2.2% and −1.4% in the plane and +0.0% along its normal", "values": {"work_of_separation_J_per_m2": 2.72, "shortest_distance_across_A": 2.66, "contact_potential_eV": 0.51}, "standard_errors": {}, "definitions": {"work_of_separation_J_per_m2": "The energy to part the interface into two relaxed slabs, with the film still strained.", "shortest_distance_across_A": "The shortest distance between an atom of the substrate and one of the film.", "contact_potential_eV": "The film's work function less the substrate's, on the bare faces that join."}, "search": ["the learned potential PET-MAD, with D3's dispersion, relaxed 32 placings of 2 pairs of endings, and has a work of separation of 3.72 J/m² for this one", "Fe₃Al ends, before relaxing and in one cell of its face, in Fe₂, FeAl at 1.4 Å, Fe₂ at 2.9 Å", "Sn ends, before relaxing and in one cell of its face, in Sn, Sn at 2.1 Å", "the potential has no spin, and was given Cr in place of Fe", "in the search, magnetic Fe₃Al kept its bulk's structure throughout"], "other_endings": [], "bonding": "shortest distance across 2.66 Å (Sn–Fe, the film's atom first); contacts within 1.17 times their covalent radii and 0.7 Å of both atoms' shortest: Sn–Fe 43.8 per nm² at 2.66–3.15 Å", "magnetism": ["bulk Fe₃Al is ferromagnetic, with 2.6 µB on Fe and 7.3 µB for each formula unit, which came lowest from 10 collinear starts in VASP's r²SCAN before it was relaxed, by 131 meV for each magnetic atom; longer and non-collinear orders weren't tried, and the real crystal's may differ", "in our DFT code's spheres, which differ from VASP's, its magnetic atoms nearest the interface have 2.7 to 2.9 µB on Fe, against 3.1 µB on Fe at the bare face; inside the slab they have 2.6 to 2.7 µB on Fe", "with spins started as in the bulk, the joined cell has 121.2 µB, and its parts 124.4"], "moments_of_the_structures_atoms_bohr_magnetons": [3.0, -0.1, 2.53, 2.54, 2.6, -0.11, 2.65, 2.61, 2.65, -0.11, 2.67, 2.58, 2.72, -0.12, 2.85, 2.69, 3.0, -0.1, 2.53, 2.53, 2.6, -0.11, 2.66, 2.66, 2.65, -0.11, 2.57, 2.59, 2.71, -0.12, 2.89, 2.81, 3.0, -0.1, 2.53, 2.53, 2.61, -0.11, 2.63, 2.61, 2.65, -0.1, 2.66, 2.64, 2.79, -0.12, 2.69, 2.69, 3.0, -0.1, 2.53, 2.53, 2.6, -0.11, 2.63, 2.66, 2.65, -0.11, 2.57, 2.65, 2.62, -0.12, 2.7, 2.78, 0.01, 0.0, 0.01, -0.01, -0.01, -0.03, 0.01, 0.0, 0.01, -0.0, -0.03, -0.02, 0.01, -0.0, 0.01, -0.0, -0.01, -0.04, 0.01, -0.01, 0.01, 0.0, -0.0, -0.01, 0.01, -0.0, 0.02, -0.01, -0.04, -0.01], "structure": {"cell_A": [[-8.138, 0.0, 0.0], [-4.069, -8.138, 0.0], [0.0, 0.0, 35.84]], "symbols": "Fe Al Fe Fe Fe Al Fe Fe Fe Al Fe Fe Fe Al Fe Fe Fe Al Fe Fe Fe Al Fe Fe Fe Al Fe Fe Fe Al Fe Fe Fe Al Fe Fe Fe Al Fe Fe Fe Al Fe Fe Fe Al Fe Fe Fe Al Fe Fe Fe Al Fe Fe Fe Al Fe Fe Fe Al Fe Fe Sn Sn Sn Sn Sn Sn Sn Sn Sn Sn Sn Sn Sn Sn Sn Sn Sn Sn Sn Sn Sn Sn Sn Sn Sn Sn Sn Sn Sn Sn", "substrate_atoms": 64, "positions_from_the_learned_potential_A": [[-8.14, -4.07, 6.93], [-6.1, -2.03, 6.93], [-6.1, -4.07, 8.37], [-8.14, -2.03, 8.37], [-6.1, -2.03, 9.81], [-8.14, -4.07, 9.81], [-8.14, -2.03, 11.25], [-6.1, -4.07, 11.25], [-8.14, -4.07, 12.68], [-6.1, -2.03, 12.68], [-6.1, -4.07, 14.12], [-8.14, -2.03, 14.12], [-6.1, -2.03, 15.56], [-8.14, -4.07, 15.56], [-8.14, -2.03, 17.0], [-6.1, -4.07, 17.0], [-4.07, -4.07, 6.93], [-2.03, -2.03, 6.93], [-2.03, -4.07, 8.37], [-4.07, -2.03, 8.37], [-2.03, -2.03, 9.81], [-4.07, -4.07, 9.81], [-4.07, -2.03, 11.25], [-2.03, -4.07, 11.25], [-4.07, -4.07, 12.68], [-2.03, -2.03, 12.68], [-10.17, -4.07, 14.12], [-4.07, -2.03, 14.12], [-2.03, -2.03, 15.56], [-4.07, -4.07, 15.56], [-4.07, -2.03, 17.0], [-10.17, -4.07, 17.0], [-4.07, 0.0, 6.93], [-6.1, -6.1, 6.93], [-2.03, 0.0, 8.37], [-8.14, -6.1, 8.37], [-6.1, -6.1, 9.81], [-4.07, 0.0, 9.81], [-8.14, -6.1, 11.25], [-2.03, 0.0, 11.25], [-4.07, 0.0, 12.68], [-6.1, -6.1, 12.68], [-2.03, 0.0, 14.12], [-8.14, -6.1, 14.12], [-6.1, -6.1, 15.56], [-4.07, 0.0, 15.56], [-8.14, -6.1, 17.0], [-2.03, 0.0, 17.0], [0.0, 0.0, 6.93], [-10.17, -6.1, 6.93], [-6.1, 0.0, 8.37], [-4.07, -6.1, 8.37], [-10.17, -6.1, 9.81], [-8.14, 0.0, 9.81], [-4.07, -6.1, 11.25], [-6.1, 0.0, 11.25], [0.0, 0.0, 12.68], [-10.17, -6.1, 12.68], [-6.1, 0.0, 14.12], [-4.07, -6.1, 14.12], [-10.17, -6.1, 15.56], [0.0, 0.0, 15.56], [-4.07, -6.1, 17.0], [-6.1, 0.0, 17.0], [-7.55, -7.59, 28.91], [-5.51, -0.27, 26.91], [-3.48, -1.07, 24.79], [-12.05, -8.07, 21.76], [-8.2, -8.08, 21.71], [-8.37, -7.98, 18.84], [-3.48, -5.96, 28.91], [-5.51, -6.78, 26.91], [-11.61, -7.58, 24.79], [-6.06, -6.09, 21.96], [-3.84, -4.24, 18.86], [-6.11, -6.11, 18.86], [-7.55, -4.34, 28.91], [-9.58, -5.16, 26.91], [-7.54, -5.96, 24.79], [-9.98, -6.1, 22.78], [-8.19, -4.08, 21.74], [-8.37, -4.24, 18.86], [-3.48, -2.71, 28.91], [-5.51, -3.53, 26.91], [-3.48, -4.33, 24.79], [-6.03, -2.12, 22.05], [-3.9, -4.15, 21.76], [-6.11, -2.19, 18.89], [-7.55, -1.08, 28.91], [-1.44, -1.9, 26.91], [-7.54, -2.7, 24.79], [-1.99, -1.91, 21.94], [-11.97, -7.96, 18.86], [-2.03, -1.88, 18.88]], "relaxed_positions_A": [[-8.14, -4.07, 6.93], [-6.1, -2.03, 6.93], [-6.1, -4.07, 8.37], [-8.14, -2.03, 8.37], [-6.1, -2.03, 9.81], [-8.14, -4.07, 9.81], [-8.14, -2.03, 11.25], [-6.1, -4.07, 11.25], [-8.14, -4.06, 12.72], [-6.11, -2.05, 12.72], [-6.12, -4.1, 14.22], [-8.14, -2.04, 14.17], [-6.11, -2.01, 15.62], [-8.15, -4.04, 15.65], [-8.16, -2.04, 17.29], [-6.1, -3.82, 17.19], [-4.07, -4.07, 6.93], [-2.03, -2.03, 6.93], [-2.03, -4.07, 8.37], [-4.07, -2.03, 8.37], [-2.03, -2.03, 9.81], [-4.07, -4.07, 9.81], [-4.07, -2.03, 11.25], [-2.03, -4.07, 11.25], [-4.08, -4.07, 12.73], [-2.04, -2.02, 12.72], [-10.18, -4.05, 14.16], [-4.07, -2.03, 14.18], [-2.04, -2.07, 15.62], [-4.08, -4.06, 15.64], [-4.07, -2.03, 17.28], [-10.19, -4.12, 17.18], [-4.07, 0.0, 6.93], [-6.1, -6.1, 6.93], [-2.03, 0.0, 8.37], [-8.14, -6.1, 8.37], [-6.1, -6.1, 9.81], [-4.07, 0.0, 9.81], [-8.14, -6.1, 11.25], [-2.03, 0.0, 11.25], [-4.06, 0.0, 12.73], [-6.1, -6.11, 12.69], [-2.02, 0.02, 14.22], [-8.08, -6.09, 14.18], [-6.1, -6.11, 15.76], [-4.05, -0.0, 15.63], [-8.49, -6.1, 17.14], [-2.05, -0.26, 17.21], [0.0, 0.0, 6.93], [-10.17, -6.1, 6.93], [-6.1, 0.0, 8.37], [-4.07, -6.1, 8.37], [-10.17, -6.1, 9.81], [-8.14, 0.0, 9.81], [-4.07, -6.1, 11.25], [-6.1, 0.0, 11.25], [-0.0, -0.01, 12.72], [-10.17, -6.1, 12.73], [-6.1, -0.02, 14.17], [-4.12, -6.11, 14.19], [-10.17, -6.1, 15.46], [0.0, -0.03, 15.66], [-3.71, -6.1, 17.13], [-6.08, 0.04, 17.15], [-8.16, -7.32, 29.32], [-6.13, -0.01, 27.32], [-4.09, -0.81, 25.2], [-12.15, -8.04, 21.96], [-8.2, -7.93, 22.04], [-8.39, -7.93, 19.14], [-4.09, -5.7, 29.32], [-6.13, -6.52, 27.32], [-12.23, -7.32, 25.2], [-6.09, -6.06, 23.01], [-3.85, -4.3, 19.15], [-6.1, -6.11, 18.56], [-8.16, -4.07, 29.32], [-10.2, -4.89, 27.32], [-8.16, -5.69, 25.2], [-10.25, -6.04, 23.13], [-8.16, -4.13, 21.98], [-8.36, -4.27, 19.11], [-4.09, -2.44, 29.32], [-6.13, -3.26, 27.32], [-4.09, -4.06, 25.2], [-6.14, -1.96, 22.83], [-4.11, -4.05, 22.06], [-6.1, -2.21, 19.35], [-8.16, -0.81, 29.32], [-2.06, -1.63, 27.32], [-8.16, -2.43, 25.2], [-2.02, -1.95, 22.52], [-11.96, -7.95, 19.08], [-2.05, -1.88, 19.34]], "largest_force_eV_per_A": 0.068}, "notes_on_the_results": {"warnings": ["The joined cell has rearranged, moving an atom of Sn in Sn by 2.8 Å, and another search could end elsewhere.", "In the joined cell, through much of the slab of Sn, some distances between neighbours have changed by about 0.4 Å beyond any strain, so it may no longer have the structure that is named."]}, "run_times": ["structure search with the learned potential PET-MAD and D3 (94 atoms): 131 s on 16 vCPUs (Intel Xeon).", "r²SCAN+rVV10 relaxation of a slab in our DFT code, 4 runs (30 to 94 atoms): 49 to 989 s each on 16 vCPUs (AMD EPYC, Intel Xeon).", "r²SCAN+rVV10 single point of a slab in our DFT code (94 atoms): 233 s on 60 vCPUs (AMD EPYC).", "r²SCAN+rVV10 single point of a slab in our DFT code, 2 runs (30 to 64 atoms): 27 to 123 s each on 16 vCPUs (AMD EPYC)."]}